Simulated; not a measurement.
{"formula": "La5IrSe4", "space_group": "I4/mmm", "property": "Mössbauer parameters", "of": {"nucleus": "193Ir"}, "method": {"name": "r²SCAN+rVV10", "program": "dft", "known_error": "These runs use's own PAW data, which differ from the ground state's."}, "notes": ["Spin–orbit coupling is left out, which can move the gradients at and beside Ir. In our tests it moved some heavy elements' by next to nothing, and Bi's in Bi₂Se₃ by over half."], "structure": {"cell": {"a": 4.306, "c": 30.12}, "sites": [["La", "2a", 0, 0, 0], ["La", "4e", 0, 0, 0.2034], ["La", "4e", 0, 0, 0.4086], ["Ir", "2b", 0, 0, 0.5], ["Se", "4e", 0, 0, 0.102], ["Se", "4e", 0, 0, 0.3051]], "relaxed_in": "r²SCAN+rVV10", "starting_structure": "a calculated one from the Alexandria database"}, "values": {"sites": {"Ir": {"isomer_shift_mm_per_s": 3.52, "quadrupole_splitting_mm_per_s": 6.57, "Vzz_1e21_V_per_m2": 42.6, "asymmetry": 0, "Vzz_axis": "along c (towards a neighbouring La)"}}}, "ground_state": {"method": "r²SCAN+rVV10", "program": "dft", "energy_above_hull_meV_per_atom": 23, "magnetic_order": "none"}, "notes_on_the_results": {"notes": ["The parameters are for atoms at rest. Velocities are for the γ ray of 73 keV. The splitting has the sign of eQVzz, for the ground level's tabulated quadrupole moment Q of +751 mb (Stone, IAEA, INDC(NDS)-0833, 2021).", "By Löwdin's projections in the DFT code, Ir's d orbitals hold 8.13 electrons, and dxy + dx²−y² − (dxz + dyz)/2 − dz² is +0.16, with z along the axis of Vzz. These counts move charge from anions to cations, so they compare only between sites with like neighbours, and to about 0.03 electron. A positive imbalance makes Vzz more positive, but uneven p orbitals, which aren't counted, often outweigh it.", "The isomer shift is against Ir metal, from the density at the nucleus by a straight line that is fitted to the measured shifts of 7 sites. So few sites make the known error itself unsure, and five of them are complex ions, which we calculated in salts of our own choice."]}, "run_times": {"this_property": ["r²SCAN+rVV10 single point with electric field gradients (10 atoms, 1,600 k-points): 2.2 min on 4 vCPUs (Intel Xeon).", "r²SCAN+rVV10 single point with electric field gradients on a coarser k-mesh as a check (10 atoms, 675 k-points): 84 s on 4 vCPUs (Intel Xeon).", "r²SCAN+rVV10 single point (10 atoms, 324 k-points): 30 s on 4 vCPUs (AMD EPYC).", "Together these used 16 vCPU-minutes."]}}